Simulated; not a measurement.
{"formula": "Y4Rh2IrCu", "space_group": "P4/mmm", "property": "relaxed structure and formation energy", "method": {"name": "r²SCAN", "program": "dft", "known_error": "On alloys and other crystals with few anions or none in our tests, it missed measured formation enthalpies by 0.05 eV per atom and volumes by 1.5% on average. Its competing phases and elements may have used any of our builds. Put on one zero, their energies agreed within 0.13 meV per atom in nine of ten, but about one magnetic run in fifty ended in another state."}, "notes": ["A learned potential took the relaxation's first steps, and DFT finished it. No distortion of lower symmetry was looked for, except any that an order of spins or orbitals brings, so the crystal may be unstable against one.", "The values with spin–orbit coupling rest on a further run, with no atom moved. All the others leave it out.", "The hull is built from a list of measured and predicted phases of these elements, in the same method. Most of those were relaxed by a learned potential and then loosely by DFT, which in a few left the potential's cell as it was.", "In our tests the cohesive energies of 22 transition metals missed by 0.4 eV per atom on average, and a compound carries its elements' errors in proportion.", "The states at the Fermi level are averaged over about 0.1 eV.", "A label such as Rh1 counts that element's sites, in the structure's order.", "The formation energy is relative to hcp Y (ferromagnetic in r²SCAN, unlike the real metal; the moments lower that metal by about 40 meV per Y atom), fcc Rh, fcc Ir and fcc Cu.", "Our list of phases has no other structure of this formula, so none was compared."], "structure": {"cell": {"a": 4.87, "c": 6.798}, "sites": [["Y", "4i", 0, 0.5, 0.2535], ["Rh", "1a", 0, 0, 0], ["Rh", "1d", 0.5, 0.5, 0.5], ["Ir", "1b", 0, 0, 0.5], ["Cu", "1c", 0.5, 0.5, 0]], "relaxed_in": "r²SCAN", "before_relaxation": {"source": "a calculated one from the Open Quantum Materials Database", "space_group": "P4/mmm", "cell": {"a": 4.87, "c": 6.938}, "sites": [["Y", "4i", 0, 0.5, 0.2537], ["Rh", "1a", 0, 0, 0], ["Rh", "1d", 0.5, 0.5, 0.5], ["Ir", "1b", 0, 0, 0.5], ["Cu", "1c", 0.5, 0.5, 0]]}}, "values": {"formation_energy_eV_per_atom": -0.714, "energy_above_hull_meV_per_atom": 41, "cohesive_energy_eV_per_atom": 5.51, "band_gap_eV": 0.0, "states_at_fermi_level_per_eV_per_atom": 0.52, "unenhanced_sommerfeld_coefficient_mJ_per_K2_per_mol_of_atoms": 1.23, "density_g_per_cm3": 8.42, "volume_Å3_per_atom": 20.15, "magnetic_order": "none", "formation_energy_with_spin_orbit_eV_per_atom": -0.707, "band_gap_with_spin_orbit_eV": 0.0, "states_at_fermi_level_with_spin_orbit_per_eV_per_atom": 0.53, "dimensions_of_bonding": 3, "is_polar": false, "nearest_neighbours_Å": {"Y–Ir": 2.96, "Y–Rh": 2.96, "Y–Cu": 2.98}, "neighbours": {"Y": "4 Rh (2 at 2.96 and 2 at 2.98 Å), 2 Ir at 2.96 Å, 2 Cu at 2.98 Å and 6 Y (1 at 3.35, 4 at 3.44 and 1 at 3.45 Å)", "Rh1": "8 Y at 2.98 Å, 2 Ir at 3.40 Å and 4 Cu at 3.44 Å", "Rh2": "8 Y at 2.96 Å, 2 Cu at 3.40 Å and 4 Ir at 3.44 Å", "Ir": "8 Y at 2.96 Å and 6 Rh (2 at 3.40 and 4 at 3.44 Å)", "Cu": "8 Y at 2.98 Å and 6 Rh (2 at 3.40 and 4 at 3.44 Å)"}, "lowest_mixture_of_other_formulas": [{"formula": "YRh", "space_group": "Pm-3m", "share_of_atoms": 0.5, "formation_energy_eV_per_atom": -0.874, "structure_is_from": "the Materials Project"}, {"formula": "Y2IrCu", "space_group": "P2_1/m", "share_of_atoms": 0.5, "formation_energy_eV_per_atom": -0.636, "structure_is_from": "Alexandria"}], "energy_above_that_mixture_meV_per_atom": 41}, "notes_on_the_results": {"notes": ["Weak moments appear on a coarse mesh of k-points, but not on the finest."]}, "run_times": {"relaxation_and_ground_state": ["The learned potential PET-MAD, first guess at the structure, which DFT may not use (8 atoms): 14 s on 4 vCPUs (AMD EPYC).", "r²SCAN single point, 12 runs: from 9 s (8 atoms, 64 k-points, spin-polarised) to 93 s (8 atoms, 490 k-points, spin-polarised) on 4 vCPUs, summing to 6.0 min.", "r²SCAN single point (16 atoms, 96 k-points, spin-polarised, light settings): 16 s on 16 vCPUs (AMD EPYC).", "r²SCAN relaxation, 4 runs (8 atoms): from 9 s (490 k-points, 5 steps) to 24 s (490 k-points, spin-polarised, 6 steps) on 16 vCPUs (AMD EPYC), summing to 63 s.", "r²SCAN single point with band energies (8 atoms, 256 k-points, bands at 149 k-points): 27 s on 4 vCPUs (Intel Xeon).", "r²SCAN single point with density of states (8 atoms, 108 k-points, 864-point k-mesh for the density of states): 22 s on 4 vCPUs (Intel Xeon).", "r²SCAN+SOC single point with density of states (8 atoms, 108 k-points, 864-point k-mesh for the density of states): 17 s on 16 vCPUs (AMD EPYC).", "Together these used 54 vCPU-minutes."]}}